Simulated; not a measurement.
{"formula": "LaAgBi2", "space_group": "P4/nmm", "property": "optical response and colour of a metal", "method": {"name": "r²SCAN+rVV10", "program": "dft", "known_error": "In our tests on 21 metals, its reflectance near 633 nm missed the measured one by 4 percentage points in the median, but by 19 to 28 in copper, TiN and AuAl₂, and in an earlier test by 38 in VN."}, "notes": ["The spectrum is that of independent particles, without local fields or spin–orbit coupling. The free electrons' damping isn't calculated, but taken as 0.1 eV. The transitions between bands are smeared by 0.1 eV, and their lifetimes, which would smooth peaks and dips, are left out.", "A reflectance is a flat surface's at normal incidence, and the colour is that of its mirror reflection in daylight. They and ε are means over polarisations. The film is free-standing and has that mean ε, and the sunlight is AM1.5G. The sphere is far smaller than the wavelength, and a value for a range is a mean over photon energy. The dip is the lowest clear local minimum from 390 to 750 nm, and its place is only rough.", "r²SCAN+rVV10 puts the filled d bands of Ag too high, so any transitions from them begin too low, in a true metal by some tenths of an eV. r²SCAN+rVV10 misplaces the f levels of La, so the transitions from or to them are unreliable.", "The lowest plasmon is taken as the first energy at which ε₁ rises through zero with an ε₂ under 2, or under 5 if that zero is sharp. The strongest peak of energy loss can lie far higher. Over 8 eV ε₁ often grazes zero, so the plasmon can be many eV wide, and another zero could have counted. Its energy hasn't been tested against measurement."], "values": {"unscreened_plasma_energy_of_free_electrons_eV": 4.49, "least_unscreened_plasma_energy_over_polarisations_eV": 1.69, "polarisation_of_plasmon_and_onset": "across c", "lowest_plasmon_eV": 12.1, "interband_onset_eV": null, "reflectance_percent": {"450 nm": 53, "550 nm": 52, "633 nm": 49, "650 nm": 48}, "permittivity_at_633_nm": {"ε1": 9.6, "ε2": 20}, "dip_in_reflectance": {"wavelength_nm": 720, "reflectance_percent": 47}, "interband_ε2": {"0.5 eV": 29, "0.75 eV": 12, "1 eV": 10, "1.25 eV": 11, "1.5 eV": 14, "2 eV": 21, "3 eV": 15, "5 eV": 7.1}, "colour_CIELAB": {"L*": 77, "a*": -1, "b*": -1, "C*": 1}, "sunlight_absorbed_by_an_opaque_piece_percent": 45, "daylight_through_a_10_nm_film_percent": 21, "width_of_hyperbolic_range_eV": 0.57, "absorption_of_a_small_sphere_in_water_um2_per_um3": {"400 to 700 nm": 13, "700 to 1350 nm": 6.8}, "mean_interband_ε2_from_800_to_2500_nm": 13}, "structure": {"origin_choice": 2, "cell": {"a": 4.542, "c": 10.886}, "sites": [["La", "2c", 0.25, 0.25, 0.2531], ["Ag", "2a", 0.75, 0.25, 0], ["Bi", "2b", 0.75, 0.25, 0.5], ["Bi", "2c", 0.25, 0.25, 0.8264]], "relaxed_in": "r²SCAN+rVV10", "starting_structure": "a calculated one from the Alexandria database"}, "ground_state": {"method": "r²SCAN+rVV10", "program": "dft", "energy_above_hull_meV_per_atom": 0, "magnetic_order": "none"}, "notes_on_the_results": {"notes": ["The free electrons' plasma energy is 4.49 eV (5.4 across c and 1.7 along c). The plasmon is given for light polarised across c, where the crystal conducts best. That polarisation's ε₁ first rises through zero at 1.46 eV, but with an ε₂ of 14 that is too damped to count as a plasmon. The lowest zero that is sharp, or has little loss, is the plasmon at 12.10 eV.", "Up to 8 eV, the mean ε₂ of the transitions between bands has a local peak of 22 at 2.1 eV. For light polarised across c, the ε₂ of the transitions between bands is already over 1 at 0.3 eV, the lowest energy that is looked at, so no onset is given. A clear window, in which it stays under 1 just above the plasmon, is looked for only where the plasmon lies under 5 eV.", "At 633 nm, depending on the polarisation, it reflects 47% across c and 53% along c, a contrast of 6 points.", "The absorption of a small sphere of it in water has no strong, clear peak between 0.5 and 5 eV, but rises to 75 μm² per μm³ by 5 eV. The sphere's plasmon needs ε₁ near −3.5 and a small ε₂.", "From 0.55 eV to 1.12 eV the crystal is hyperbolic: ε₁ is negative for one polarisation and positive for another, and in both larger in size than ε₂. The loss matters least at 1.04 eV, where ε is −17 + 12i across c and 17 + 12i along c. Its lower end is set by the positive ε₁, and just beyond it ε is 15 + 15i along c. Its upper end is set by the negative ε₁, and just beyond it ε is −11 + 11i across c.", "The remaining notes are on the crystal's structure and ground state.", "Spin–orbit coupling takes the ground state's density of states at the Fermi level from 0.31 to 0.24 per eV per atom."]}, "run_times": {"this_property": ["r²SCAN+rVV10 single point with independent-particle optics (8 atoms, 256 k-points, 128-point k-mesh for the optics, 148 bands, k·p interpolation between the k-points): 1.8 min on 4 vCPUs (AMD EPYC)."]}}